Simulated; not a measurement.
{"formula": "Ca2TaPt4Ge3", "space_group": "P-4m2", "property": "orbital make-up of the electronic states", "method": {"name": "r²SCAN, with Löwdin's projections of the states", "program": "our DFT code", "known_error": "In our tests on 61 crystals, our DFT code and VASP agreed within 0.05 eV on a centre and 1 point on a share nine times in ten, but another choice of orbitals often changes a share by 10 to 60% of itself, and typically moves a centre by 0.1 eV, or by 0.3 for an early metal's d and 0.7 for a metal's p."}, "notes": ["Our DFT code projects the states on free atoms' orbitals, made orthogonal by Löwdin's method, and our own script averages over energy, so counts and shares are approximate.", "A shell's centre is the mean energy of the middle 80% of its filled states, over all its element's atoms, and its marks are the means around their 10% and 90% points. Its count includes its share of the bonds, so a formally empty shell has one too.", "Energies are from the Fermi level, and states are counted down to −12 eV, or −17 for Ta 5d, Ge 4s and Ge 4p. A shell may have gaps between its marks, so its centre is a mean and needn't be a level. Weight in a distant band can pull a mark far out, and the centre too.", "Densities of states are of both spins, and are converged to about 5%, except beside narrow peaks and in dips. Those at the Fermi level are averaged over about 0.1 eV, so beside a steep edge they take in its tail.", "The rest of the states lies in shells that aren't named, such as most elements' outer s, or in no orbital, as between the atoms. Most metals' empty p shells aren't projected on, so their neighbours' counts and shares take in part of that weight.", "The empty d shell of Ca is projected on for the shares, and not for the counts.", "The d shell of Ca is wide enough to take in part of the neighbours' states, so its weight at the Fermi level can be too high.", "These states are calculated without spin–orbit coupling, which would split Pt 5d and Ta 5d."], "values": {"filled_shells": {"Ta 5d": {"electrons_per_atom": 4.0, "centre_eV": -3.05, "lower_mark_eV": -6.2, "upper_mark_eV": -0.4}, "Pt 5d": {"electrons_per_atom": 9.0, "centre_eV": -4.2, "lower_mark_eV": -5.9, "upper_mark_eV": -2.2}, "Ge 4s": {"electrons_per_atom": 1.5, "centre_eV": -9.43, "lower_mark_eV": -10.9, "upper_mark_eV": -2.9}, "Ge 4p": {"electrons_per_atom": 3.2, "centre_eV": -3.88, "lower_mark_eV": -6.5, "upper_mark_eV": -0.7}}, "states_at_the_fermi_level_per_eV_per_atom": 0.64, "mean_states_per_eV_per_atom_in_ranges_from_the_fermi_level": {"−1.5 to 0 eV": 0.47, "−0.3 to 0 eV": 0.48, "0 to 0.3 eV": 0.61, "0 to 1.5 eV": 0.42}, "shares_at_the_fermi_level_percent": {"Pt 5d": 30, "Ge 4p": 24, "Ta 5d": 20, "Ca 3d": 12, "Ge 4s": 2, "the rest": 13}, "states_at_the_fermi_level_per_eV_per_atom_of_its_element": {"Ca 3d": 0.38, "Ta 5d": 1.28, "Pt 5d": 0.47, "Ge 4s": 0.039, "Ge 4p": 0.5}}, "structure": {"cell": {"a": 4.139, "c": 10.994}, "sites": [["Ca", "2g", 0, 0.5, 0.2642], ["Ta", "1a", 0, 0, 0], ["Pt", "1c", 0.5, 0.5, 0.5], ["Pt", "1d", 0, 0, 0.5], ["Pt", "2g", 0, 0.5, 0.86], ["Ge", "1b", 0.5, 0.5, 0], ["Ge", "2g", 0, 0.5, 0.6368]], "relaxed_in": "r²SCAN", "starting_structure": "a calculated one from the Alexandria database"}, "ground_state": {"method": "r²SCAN", "program": "our DFT code", "energy_above_hull_meV_per_atom": 67, "magnetic_order": "none"}, "notes_on_the_results": {"notes": ["Within 1.5 eV of the Fermi level the density of states, per eV and atom and averaged over about 0.1 eV, is highest (0.71) at the upper end of that range. Within 1.5 eV of the Fermi level it is lowest (0.25) at +0.90 eV."]}, "run_times": {"this_property": ["Our DFT code, r²SCAN single point with density of states, 2 runs (10 atoms, 324 k-points, 1,536-point k-mesh for the density of states): 32 to 61 s each on 16 vCPUs.", "Of these, the runs added for the analysis of the shells (methods run: r²SCAN) used 8.5 vCPU-minutes.", "Of these, the runs added for the analysis of the Fermi level (methods run: r²SCAN) used 16 vCPU-minutes.", "A calculation may also rest on runs that weren't added for it."]}}